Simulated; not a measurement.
{"formula": "RhPb", "space_group": "P6/mmm", "property": "relaxed structure and ground state", "method": {"name": "vdW-DF-cx", "program": "VASP 6.6.1", "in_general": "The crystal is relaxed with density functional theory in VASP, a plane-wave PAW code, using vdW-DF-cx, a nonlocal van der Waals functional, with spin. DFT starts from a learned potential's guess (PET-MAD or PET-OMat) where that lies near the starting structure, and from the starting structure too where the guess goes far. A few collinear magnetic orders are tried wherever a moment survives, and the relaxation keeps the starting symmetry unless such an order lowers it. All this is at 0 K, for perfectly ordered crystals, without zero-point energy, spin–orbit coupling or a Hubbard U. VASP gives the energies, forces and stresses, and our own optimiser moves the atoms and the cell, with the stress corrected for the finite cutoff."}, "structure": {"cell": {"a": 5.675, "c": 4.457}, "sites": [["Rh", "3f", 0.5, 0, 0], ["Pb", "1a", 0, 0, 0], ["Pb", "2d", "1/3", "2/3", 0.5]], "relaxed_in": "vdW-DF-cx", "starting_structure": "a measured one from the Crystallography Open Database", "before_relaxation": {"space_group": "P6/mmm", "cell": {"a": 5.678, "c": 4.428}, "sites": [["Rh", "3f", 0.5, 0, 0], ["Pb", "1a", 0, 0, 0], ["Pb", "2d", "1/3", "2/3", 0.5]]}}, "values": {"volume_Å3_per_atom": 20.72, "density_g_per_cm3": 12.43, "formation_energy_eV_per_atom": -0.033, "band_gap_eV": 0.0, "magnetic_order": "none"}, "measured": ["Measured at an unlisted temperature: a = 5.678 Å and c = 4.428 Å (Zeitschrift für Metallkunde 63, 751, 1972; COD 1537877). The relaxed volume is 0.6% larger."], "notes_on_the_results": {"notes": ["Relaxed RhPb: space group P6/mmm, 6 atoms in the primitive cell, 20.72 Å³ per atom, 12.43 g/cm³", "Neighbours: Rh has 6 Pb (4 at 2.77 and 2 at 2.84 Å) and 4 Rh at 2.84 Å. Pb1 has 6 Rh at 2.84 Å. Pb2 has 6 Rh at 2.77 Å and 3 Pb at 3.28 Å.", "Formation energy: −0.033 eV per atom, from fcc Rh (space group Fm-3m) and fcc Pb (space group Fm-3m).", "Magnetism: no moments. No lower state came from starting with parallel spins.", "Band gap (vdW-DF-cx): none, so it is a metal. The density of states at the Fermi level, averaged over about 0.1 eV, is 0.35 per eV per atom."]}, "run_times": {"this_calculation": ["VASP, vdW-DF-cx single point, 4 runs (6 atoms): from 42 s (252 k-points, light settings) to 63 s (4×4×4 k-mesh, spin-polarised, light settings) on 16 vCPUs (AMD EPYC), summing to 3.5 min.", "The learned potential PET-OMat, finite-difference Hessian to precondition DFT's relaxation, 2 runs (6 atoms): 9 to 10 s each on 4 vCPUs (AMD EPYC).", "VASP, vdW-DF-cx relaxation, 2 runs (6 atoms, 3 steps): 1.7 min (189 k-points) and 2.7 min (441 k-points) on 16 vCPUs.", "VASP, vdW-DF-cx single point with band energies (6 atoms, 441 k-points, bands at 106 k-points): 1.9 min on 16 vCPUs (AMD EPYC).", "Together these used 2.7 vCPU-hours."]}}